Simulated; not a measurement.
{"formula": "C14H6Cl2CuN2O8", "space_group": "P-1", "property": "electric field gradients and quadrupole couplings", "method": {"name": "r²SCAN+rVV10", "program": "dft", "known_error": "In our tests on 74 crystals, none a known magnet or with a U, 83 quadrupole couplings lay typically 10% from the measured ones, but small ones can be far off, and in four salts with nearly degenerate d orbitals Fe's Mössbauer splittings were mostly 1.6 to 3 times too large."}, "notes": ["The gradients are for atoms at rest. Vzz is the tensor's principal value of largest size. A coupling is the size of eQVzz/h, for the isotope's tabulated quadrupole moment Q (Stone, IAEA, INDC(NDS)-0833, 2021). A site's number counts its element's sites in the structure's order.", "The gradients are those of the magnetic state, whose order, uneven filling of the orbitals or slight distortion can give a site a gradient or an asymmetry that the structure's symmetry forbids. Where it makes a site's atoms differ, the largest is given. An NQR line leaves out the hyperfine field of that order, which would split it.", "Our tests had no ²H, and no ¹⁴N in a molecule. Where water or a CH₃, NH₃ or NH₄ group turns, a measured coupling is an average, and can be far smaller.", "The remaining notes are on the crystal's structure and ground state.", "Without a U, the gap in r²SCAN+rVV10 of a compound with moments on an open d shell can be several times too narrow.", "r²SCAN+rVV10 can choose the wrong magnetic order, or give one to a crystal that really has none."], "caution": "Some of these results are doubtful; see the notes after them.", "structure": {"cell": {"a": 4.978, "b": 11.63, "c": 13.845, "alpha": 83.48, "beta": 84.97, "gamma": 85.49}, "sites": [["Cu", "2i", 0.2092, 0.0508, 0.4711], ["C", "2i", 0.0151, 0.7835, 0.0638], ["C", "2i", 0.0177, 0.8688, 0.2456], ["C", "2i", 0.0247, 0.9094, 0.3437], ["C", "2i", 0.1278, 0.2262, 0.7635], ["C", "2i", 0.1305, 0.2664, 0.8539], ["C", "2i", 0.156, 0.9206, 0.1621], ["C", "2i", 0.1611, 0.8782, 0.0724], ["C", "2i", 0.2442, 0.8225, 0.5862], ["C", "2i", 0.224, 0.4427, 0.277], ["C", "2i", 0.249, 0.4383, 0.3759], ["C", "2i", 0.3829, 0.3647, 0.2234], ["C", "2i", 0.4161, 0.7247, 0.6335], ["C", "2i", 0.4387, 0.7196, 0.7331], ["C", "2i", 0.4294, 0.3555, 0.4195], ["O", "2i", 0.0063, 0.1824, 0.405], ["O", "2i", 0.1375, 0.1148, 0.1819], ["O", "2i", 0.1602, 0.1217, 0.5927], ["O", "2i", 0.2143, 0.9715, 0.3548], ["O", "2i", 0.298, 0.4157, 0.5703], ["O", "2i", 0.3528, 0.7065, 0.4423], ["O", "2i", 0.37, 0.9084, 0.5456], ["O", "2i", 0.4732, 0.9695, 0.8614], ["N", "2i", 0.2841, 0.0301, 0.1626], ["N", "2i", 0.4594, 0.3544, 0.5227], ["H", "2i", 0.0133, 0.75, -0.006], ["H", "2i", 0.0854, 0.5066, 0.2413], ["H", "2i", 0.1319, 0.4992, 0.4189], ["H", "2i", 0.2373, 0.2681, 0.6999], ["H", "2i", 0.2725, 0.9202, 0.0091], ["H", "2i", 0.323, 0.7816, 0.7758], ["Cl", "2i", 0.3199, 0.3827, 0.8632], ["Cl", "2i", 0.3619, 0.3743, 0.0992]], "relaxed_in": "r²SCAN+rVV10", "starting_structure": "a measured one from the Crystallography Open Database"}, "values": {"sites": {"Cu": {"Vzz_1e21_V_per_m2": -13.6, "asymmetry": 0.04, "Vzz_axis": "towards a neighbouring O", "isotope": "63Cu", "quadrupole_coupling_size_MHz": 72.6, "highest_NQR_line_MHz": 36.3}, "C1": {"Vzz_1e21_V_per_m2": 2.87, "asymmetry": 0.2}, "C2": {"Vzz_1e21_V_per_m2": 1.96, "asymmetry": 0.55}, "C3": {"Vzz_1e21_V_per_m2": 3.34, "asymmetry": 0.38}, "C4": {"Vzz_1e21_V_per_m2": 3.06, "asymmetry": 0.3}, "C5": {"Vzz_1e21_V_per_m2": -3.52, "asymmetry": 0.51}, "C6": {"Vzz_1e21_V_per_m2": -2.82, "asymmetry": 0.73}, "C7": {"Vzz_1e21_V_per_m2": 2.87, "asymmetry": 0.29}, "C8": {"Vzz_1e21_V_per_m2": 3.62, "asymmetry": 0.44}, "C9": {"Vzz_1e21_V_per_m2": 2.64, "asymmetry": 0.27}, "C10": {"Vzz_1e21_V_per_m2": 3.5, "asymmetry": 0.28}, "C11": {"Vzz_1e21_V_per_m2": -3.68, "asymmetry": 0.26}, "C12": {"Vzz_1e21_V_per_m2": 2.27, "asymmetry": 0.49}, "C13": {"Vzz_1e21_V_per_m2": 2.43, "asymmetry": 0.34}, "C14": {"Vzz_1e21_V_per_m2": 2.59, "asymmetry": 1.0}, "O1": {"Vzz_1e21_V_per_m2": 9.44, "asymmetry": 0.88, "isotope": "17O", "quadrupole_coupling_size_MHz": 5.85, "highest_NQR_line_MHz": 1.58}, "O2": {"Vzz_1e21_V_per_m2": -22.4, "asymmetry": 0.58, "isotope": "17O", "quadrupole_coupling_size_MHz": 13.9, "highest_NQR_line_MHz": 3.93}, "O3": {"Vzz_1e21_V_per_m2": 10.3, "asymmetry": 0.83, "isotope": "17O", "quadrupole_coupling_size_MHz": 6.39, "highest_NQR_line_MHz": 1.74}, "O4": {"Vzz_1e21_V_per_m2": 10.4, "asymmetry": 0.81, "isotope": "17O", "quadrupole_coupling_size_MHz": 6.44, "highest_NQR_line_MHz": 1.76}, "O5": {"Vzz_1e21_V_per_m2": -21.9, "asymmetry": 0.72, "isotope": "17O", "quadrupole_coupling_size_MHz": 13.5, "highest_NQR_line_MHz": 3.75}, "O6": {"Vzz_1e21_V_per_m2": -21.7, "asymmetry": 0.69, "isotope": "17O", "quadrupole_coupling_size_MHz": 13.4, "highest_NQR_line_MHz": 3.74}, "O7": {"Vzz_1e21_V_per_m2": 11.0, "asymmetry": 0.47, "isotope": "17O", "quadrupole_coupling_size_MHz": 6.79, "highest_NQR_line_MHz": 1.96}, "O8": {"Vzz_1e21_V_per_m2": -22.4, "asymmetry": 0.61, "isotope": "17O", "quadrupole_coupling_size_MHz": 13.9, "highest_NQR_line_MHz": 3.92}, "N1": {"Vzz_1e21_V_per_m2": -2.32, "asymmetry": 0.14, "isotope": "14N", "quadrupole_coupling_size_MHz": 1.15, "highest_NQR_line_MHz": 0.899}, "N2": {"Vzz_1e21_V_per_m2": -2.28, "asymmetry": 0.2, "isotope": "14N", "quadrupole_coupling_size_MHz": 1.13, "highest_NQR_line_MHz": 0.903}, "H1": {"Vzz_1e21_V_per_m2": 2.84, "asymmetry": 0.07, "isotope": "2H", "quadrupole_coupling_size_MHz": 0.196, "highest_NQR_line_MHz": 0.15}, "H2": {"Vzz_1e21_V_per_m2": 2.87, "asymmetry": 0.07, "isotope": "2H", "quadrupole_coupling_size_MHz": 0.198, "highest_NQR_line_MHz": 0.152}, "H3": {"Vzz_1e21_V_per_m2": 2.82, "asymmetry": 0.04, "isotope": "2H", "quadrupole_coupling_size_MHz": 0.195, "highest_NQR_line_MHz": 0.148}, "H4": {"Vzz_1e21_V_per_m2": 2.8, "asymmetry": 0.06, "isotope": "2H", "quadrupole_coupling_size_MHz": 0.193, "highest_NQR_line_MHz": 0.148}, "H5": {"Vzz_1e21_V_per_m2": 2.78, "asymmetry": 0.07, "isotope": "2H", "quadrupole_coupling_size_MHz": 0.192, "highest_NQR_line_MHz": 0.147}, "H6": {"Vzz_1e21_V_per_m2": 2.78, "asymmetry": 0.09, "isotope": "2H", "quadrupole_coupling_size_MHz": 0.192, "highest_NQR_line_MHz": 0.149}, "Cl1": {"Vzz_1e21_V_per_m2": 35.4, "asymmetry": 0.16, "isotope": "35Cl", "quadrupole_coupling_size_MHz": 70.0, "highest_NQR_line_MHz": 35.1}, "Cl2": {"Vzz_1e21_V_per_m2": 35.1, "asymmetry": 0.18, "isotope": "35Cl", "quadrupole_coupling_size_MHz": 69.3, "highest_NQR_line_MHz": 34.8}}}, "ground_state": {"method": "r²SCAN+rVV10", "program": "dft", "energy_above_hull_meV_per_atom": 443, "magnetic_order": "antiferromagnetic"}, "notes_on_the_results": {"notes": ["By Löwdin's projections, Cu's d orbitals hold 9.29 electrons, and dxy + dx²−y² − (dxz + dyz)/2 − dz² is −0.58, with z along the axis of Vzz. These counts move charge from anions to cations, so they compare only between sites with like neighbours, and to about 0.03 electron. A positive imbalance makes Vzz more positive, but uneven p orbitals, which aren't counted, often outweigh it.", "Where the asymmetry is near 1, Vzz's sign and axis say little."]}, "run_times": {"this_property": ["r²SCAN+rVV10 single point with electric field gradients (132 atoms, 36 k-points, spin-polarised): 6.5 min on 16 vCPUs (AMD EPYC).", "r²SCAN+rVV10 single point (132 atoms, 36 k-points, spin-polarised): 9.2 min on 16 vCPUs (AMD EPYC).", "Together these used 4.2 vCPU-hours."]}}